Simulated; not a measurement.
{"property": "binding of a point defect to a dislocation", "host": "SiC", "host_structure": "4H", "dislocation": "basal 30° Shockley partial", "burgers_vector": "1/3⟨1-100⟩, 1.78 Å long", "line": "⟨11-20⟩", "glide_plane": "(0001)", "core": "C core", "form": "glide set, with its core atoms paired along the line", "defect": "Cr in place of Si", "series": ["Substitutes for Si, and its vacancy, at the basal 30° Shockley partial (C core) in 4H-SiC, by defect", "Cr in place of Si at the dislocations of 4H-SiC, by dislocation"], "definition": "The defect's energy in the perfect crystal less that at its best place found at the core, each over the same cell without it, so that a positive value means attraction. The defect is defined by the atoms added and removed, and may take any shape. The main value has the Fermi level at the middle of each method's own gap, and on each side the charge that HSE06 makes stable there, among those found. The cores' own bands keep their filling.", "cell": "A periodic cell of 896 atoms, 12.3 Å long along the line, has two straight dislocations of opposite sign, joined by a ribbon of single Shockley stacking fault. Each lies 17 Å from the nearest other, and the cell was strained to cancel its mean stress, except along the line. The two cores are chemically unlike. One dislocation takes the defect.", "method": "Plane-wave PAW DFT in our DFT code, at 0 K, with no vibrations or spin–orbit coupling. Every run has a cutoff of 330 eV (the middle of its fade, and below the program's default for many elements) and Gaussian smearing of 0.01 eV. r²SCAN relaxed the structures, at its own lattice. The values in HSE06 and a dielectric-dependent r²SCAN hybrid (15.1% exact exchange, which is 1/ε∞ in r²SCAN) are single points on those. Each supercell's energy follows our DFT code's search for lower electronic states, magnetic ones included. The reference is a perfect supercell of 896 atoms with the same length along the line. Forces are under 0.02 eV/Å, at the k-point (¼, ¼, ¼). Charged cells have Kumagai and Oba's correction, with r²SCAN's static permittivity (a mean of 10.0), and the two cells are aligned by the potential at the atoms farthest from the cores. A charge counts only where our own test finds its carriers bound to the defect, and not spread through the cell or along a core. A carrier that only a hybrid's own relaxation would trap is missed.", "search": "At the core the learned potential PET-OMat made 68 relaxations, from unlike sites and from random leaps. At each charge of the main search another learned potential relaxed 48 starts. DFT relaxed 19 structures: the lowest of those and some sites picked for their strain or bonding, and at other charges its own lowest and some with a bond opened. The perfect crystal was searched likewise, with 10 in DFT.", "known_errors": "This kind of calculation missed its small check against measurements. In Si, r²SCAN binds neutral O 44% and neutral B 90% more strongly than measured, and neutral Au 53% more weakly, though measurements average over sites. A weaker check of sites, mostly against images of nitride alloys, passed with 9 of 10: in eight cases in GaN, AlN and diamond (four from one experiment) r²SCAN puts the solute on the observed side of the core, as its size alone would, and in GaN it picks the dislocation that gathers more Al, but not the one that gathers more Mg. Binding energies in other hosts, and the charge levels, are unchecked. In 15 repeats, a cell with 1.8 times the atoms changed r²SCAN's binding by 0.025 eV (3%) on average, and by up to 0.08 eV (20%) for a charged dopant in GaAs. In 5, a longer line changed it by 0.016 eV (1%) on average. In 29 random cases, two searches from different seeds, one twice as wide and neither with exchanges of atoms, gave main values within 0.05 eV in 25. For a vacancy and an interstitial in SiC they differed by 0.6 and 0.7 eV (19 and 66%). In 6 cases the energy at some charge differed by over 0.1 eV, so the other charges and the levels are less sure. On 67 bindings in 14 semiconductors, r²SCAN in VASP differed by 0.024 eV (2%) on average, and at most by 0.18 eV (43%), for Cu in InP. That leaves out five in which VASP ended in another spin state, and those in which it gave no value. In 58 tests of r²SCAN, PBEsol and RPBE on small cells, these settings gave forces within 0.5% of those at 600 eV with the default cores.", "charge": {"at_the_core": -1, "in_the_perfect_crystal": 0}, "binding_energy_eV": {"r²SCAN": 0.4, "HSE06": 0.57, "dielectric-dependent r²SCAN hybrid": 0.58}, "agreement": "All find attraction. They span 0.18 eV, or 35% of their mean size.", "by_charge": {"+2": {"r²SCAN at the core": "changes the other dislocation's bonds, probably by passing carriers to it", "r²SCAN in the perfect crystal": "4 C at 1.85–1.87 Å, 0.0 μB, and metastable, as freeing carriers to a band gains 0.38 eV"}, "+1": {"r²SCAN at the core": "changes the other dislocation's bonds, probably by passing carriers to it", "r²SCAN in the perfect crystal": "4 C at 1.90–1.91 Å, 1.0 μB"}, "0": {"r²SCAN at the core": "4 C at 1.97–2.02 Å, 2.0 μB", "r²SCAN in the perfect crystal": "4 C at 1.95–1.96 Å, 2.0 μB", "binding_eV": {"r²SCAN": 0.49, "HSE06": 0.49}}, "−1": {"r²SCAN at the core": "4 C at 2.02–2.06 Å, 3.0 μB", "r²SCAN in the perfect crystal": "4 C at 2.00–2.02 Å, 3.0 μB", "binding_eV": {"r²SCAN": 1.29, "HSE06": 1.36}}, "−2": {"r²SCAN at the core": "4 C at 1.77–2.02 Å, 2.0 μB, but not stable while the clean core is neutral, so the core itself may hold these carriers", "r²SCAN in the perfect crystal": "4 C at 2.03–2.06 Å, 4.0 μB, and metastable, as freeing carriers to a band gains 0.13 eV"}}, "charge_levels": {"about": "Transitions between the charges that count, in eV above the perfect crystal's valence edge, so with no shallow, hydrogen-like ones. HSE06 has only the charges that r²SCAN makes stable, or nearly so, in or near its gap, at the core or in the crystal. The core's are given only within the window in which the clean core stays neutral, as judged by the clean array's bands and by opening a bond to trap two carriers. Here it's narrowed by a deeper trap, which separate runs found by relaxing a guest's charged form without the guest.", "r²SCAN": {"crystal's_gap": 2.61, "in_the_perfect_crystal": {"0/−1": 2.19}, "window": [0.44, 1.7], "at_the_core": {"0/−1": 1.39}, "binding_eV_with_the_Fermi_level_at_the_window's_ends": [0.49, 0.8]}, "HSE06": {"crystal's_gap": 3.14, "in_the_perfect_crystal": {"+1/0": 0.01, "0/−1": 2.36, "−1/−2": 3.04}, "window": [0.46, 2.39], "at_the_core": {"0/−1": 1.49}, "binding_eV_with_the_Fermi_level_at_the_window's_ends": [0.49, 1.36]}}, "by_place": {"about": "r²SCAN's binding at each unlike place that it relaxed, with the charge 0 there and in the perfect crystal. The crystal has hexagonal and cubic sites, and the reference is the lower, so a place of the other sort includes their difference.", "columns": ["x from the core's middle (Å)", "y", "the clean site's volume (% over the crystal's)", "nearest atoms", "binding (eV)"], "rows": [[1.5, 0.3, 11.6, "4 C at 1.97–2.02 Å", 0.49], [-1.6, 0.3, 9.1, "4 C at 1.96–2.02 Å", 0.42], [-0.4, 2.7, 4.2, "4 C at 1.91–2.05 Å", 0.42], [1.6, 0.3, 1.2, "4 C at 1.87–2.01 Å", 0.13], [-8.5, 7.9, -0.7, "4 C at 1.95–1.97 Å", 0.03, "between the dislocations"], [-4.4, 0.3, -3.1, "4 C at 1.87–1.97 Å", 0.0]]}, "structures_in_r²SCAN": {"about": "Of the main states. Atoms are given in Å from the guest, with z along the line, and at the core y normal to (0001). The crystal's nearest neighbours are 1.89 Å apart. A Löwdin charge depends on its basis, and suits only a comparison of the two places.", "clean_core": {"period_ang": 6.16, "in_6.16_ang_of_line": {"rings_of_3_4_5_or_7_atoms": {"5": 3}, "atoms_without_their_four_usual_neighbours": {"C bonded to 1 C and 3 Si": 2}}, "shortest_and_longest_bonds_ang": {"Si–C": [1.81, 1.98], "C–C": [1.74, 1.74]}, "least_and_greatest_bond_angle_deg": [89, 128]}, "at_the_core": {"ang_from_the_core's_middle": 1.4, "side": "level with its middle", "clean_site's_Voronoi_volume_percent_over_the_crystal's": 11.6, "clean_site's_neighbours": {"C": 4}, "electron's_potential_energy_at_the_clean_site_over_the_far_atoms'_eV": -0.25, "nearest_atoms": "4 C at 2.02–2.06 Å", "ang_off_its_site": 0.12, "host_atoms_that_moved_over_0.3_bonds": 0, "Lowdin_charge_e": 1.06, "moment_added_to_the_cell_muB": 3.0, "guest's_Hirshfeld_moment_muB": 2.73, "charge_correction_eV": 0.07, "atoms": ["Cr 0.00 0.00 0.00", "C -1.50 -0.77 1.11", "C 1.15 -0.66 1.55", "C -0.08 2.00 -0.45", "C 1.06 -0.56 -1.68", "Si 0.84 2.54 1.11", "Si -1.44 -2.52 0.40", "Si 0.17 0.00 2.94", "Si 1.16 -2.41 -1.45", "Si -3.06 0.04 0.63", "Si 2.81 0.05 1.37", "Si -1.89 2.51 -0.67", "C -1.47 -0.78 2.76", "Si 1.20 -2.51 1.64", "Si 0.23 0.04 -3.23", "Si 2.78 0.08 -1.70", "C -0.05 1.91 2.67", "Si 0.85 2.58 -1.95", "C -0.60 -3.03 -1.28"]}, "in_the_perfect_crystal": {"nearest_atoms": "4 C at 1.95–1.96 Å", "ang_off_its_site": 0.03, "host_atoms_that_moved_over_0.3_bonds": 0, "Lowdin_charge_e": 1.12, "moment_added_to_the_cell_muB": 2.0, "guest's_Hirshfeld_moment_muB": 1.94, "relaxation_volume_from_the_cell's_pressure_ang3": 3.0, "atoms": ["Cr 0.00 0.00 0.00", "C 0.93 -0.61 -1.60", "C 0.93 -0.61 1.60", "C -1.85 -0.61 0.00", "C 0.00 1.96 0.00", "Si 0.90 -2.49 -1.55", "Si 0.90 -2.49 1.55", "Si -1.79 -2.49 0.00", "Si 0.00 0.04 -3.09", "Si 0.00 0.04 3.09", "Si -2.68 0.04 1.55", "Si -2.68 0.04 -1.55", "Si 2.68 0.04 -1.54", "Si 2.68 0.04 1.54", "C 0.00 -3.11 0.00", "Si -0.89 2.55 -1.54", "Si -0.89 2.55 1.54", "Si 1.78 2.55 0.00"]}}, "run_times": ["r²SCAN relaxation of the host alone in the dipole's cell, with a search for lower electronic states, in our DFT code (896 atoms): 552 s on 32 vCPUs (AMD EPYC).", "a search of a defect's sites and shapes, with the learned potential PET-OMat, 2 runs (896 atoms): 143 to 181 s each on 16 vCPUs (Intel Xeon).", "r²SCAN relaxation of the defect in the dipole's cell, with a search for lower electronic states, in our DFT code, 19 runs (896 atoms): 55 to 198 s each on one H100.", "relaxations with a learned potential, and not DFT, 10 runs (896 atoms): 5 to 13 s each on one shared H100.", "r²SCAN relaxation of the host after the guest has left, in the dipole's cell, with a search for lower electronic states, in our DFT code (896 atoms): 43 s on one H100.", "HSE06 single point of the defect in the dipole's cell, with a search for lower electronic states, in our DFT code, 3 runs (896 atoms): 138 to 161 s each on one H100.", "HSE06 single point of the host alone in the dipole's cell, with a search for lower electronic states, in our DFT code (896 atoms): 57 s on one H200.", "r²SCAN relaxation of carriers that the clean core traps, in the dipole's cell, with a search for lower electronic states, in our DFT code, 2 runs (896 atoms): 652 to 792 s each on 32 vCPUs (AMD EPYC).", "HSE06 single point of carriers that the clean core traps, in the dipole's cell, with a search for lower electronic states, in our DFT code (896 atoms): 57 s on one H200.", "dielectric-dependent r²SCAN hybrid single point of the defect in the dipole's cell, with a search for lower electronic states, in our DFT code (896 atoms): 199 s on one H100.", "dielectric-dependent r²SCAN hybrid single point of the host alone in the dipole's cell, with a search for lower electronic states, in our DFT code (896 atoms): 78 s on one H200.", "r²SCAN relaxation of the host alone in the perfect supercell, with a search for lower electronic states, in our DFT code (896 atoms): 455 s on 32 vCPUs (AMD EPYC).", "r²SCAN relaxation of the defect in the perfect supercell, with a search for lower electronic states, in our DFT code, 10 runs (896 atoms): 54 to 304 s each on one H100.", "HSE06 single point of the defect in the perfect supercell, with a search for lower electronic states, in our DFT code, 5 runs (896 atoms): 79 to 262 s each on one H100.", "HSE06 single point of the host alone in the perfect supercell, with a search for lower electronic states, in our DFT code (896 atoms): 61 s on one H200.", "dielectric-dependent r²SCAN hybrid single point of the defect in the perfect supercell, with a search for lower electronic states, in our DFT code (896 atoms): 127 s on one H100.", "dielectric-dependent r²SCAN hybrid single point of the host alone in the perfect supercell, with a search for lower electronic states, in our DFT code (896 atoms): 88 s on one H100."]}